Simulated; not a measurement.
{"formula": "CoSi3P3", "space_group": "P2_1", "property": "piezoelectric response", "method": {"name": "r²SCAN, from the Berry phases and stresses of strained cells, the Born charges and the vibrations at Γ, at 0 K", "program": "dft", "known_error": "In our tests of r²SCAN on three crystals like wurtzite, d₃₃ was 2 to 20% from the measured one, and a soft crystal's coefficients, or those whose electrons' and atoms' parts largely cancel, can be much further off."}, "notes": ["The coefficients are the independent ones of one domain, in Voigt's notation, with x along a and y in the plane of a and b. e is for a held strain, and d for a free crystal. Both change sign in the inverted crystal.", "The remaining notes are on the crystal's structure and ground state.", "The gap in r²SCAN is typically 20 to 30% too narrow, by our tests."], "caution": "Some of these results are doubtful; see the notes after them.", "values": {"largest_longitudinal_e_C_per_m2": 0.04, "largest_longitudinal_d_pC_per_N": 0.3, "largest_shear_d_pC_per_N": 0.9, "size_of_hydrostatic_d_pC_per_N": 0.1, "largest_longitudinal_g_mV_m_per_N": 1.7, "largest_thickness_coupling_k2_percent": 0.0, "largest_shear_thickness_coupling_k2_percent": 0.0, "largest_clamped_film_e31f_C_per_m2": 0.08, "largest_harvesting_figure_GPa": 0.03, "e_C_per_m2": {"e14": -0.04, "e16": -0.02, "e21": 0.05, "e22": -0.04, "e23": 0.05, "e25": 0.02, "e34": -0.03, "e36": -0.05}, "d_pC_per_N": {"d14": -0.5, "d16": -0.3, "d21": 0.1, "d22": -0.2, "d23": 0.1, "d25": 0.2, "d34": -0.3, "d36": -0.8}, "elastic_constants_GPa": {"C11": 291, "C12": 27.5, "C13": 61.2, "C22": 301, "C23": 36.8, "C33": 299, "C44": 88.3, "C55": 111, "C66": 73.2, "C15": -0.8, "C25": -3.6, "C35": -0.5, "C46": -2.7}}, "structure": {"cell": {"a": 5.903, "b": 5.712, "c": 12.747, "beta": 90.1}, "sites": [["Co", "2a", 0.0078, 0, 0.3784], ["Co", "2a", 0.4811, 0.0689, 0.8852], ["Si", "2a", 0.0634, 0.5364, 0.9276], ["Si", "2a", 0.0792, 0.369, 0.4542], ["Si", "2a", 0.1734, 0.5051, 0.1805], ["Si", "2a", 0.3613, 0.9503, 0.4272], ["Si", "2a", 0.3723, 0.9707, 0.7227], ["Si", "2a", 0.473, 0.9375, 0.1717], ["P", "2a", 0.0252, 0.1264, 0.6739], ["P", "2a", 0.124, 0.1423, 0.9264], ["P", "2a", 0.1315, 0.1107, 0.2196], ["P", "2a", 0.3463, 0.5778, 0.6797], ["P", "2a", 0.4134, 0.6973, 0.9506], ["P", "2a", 0.4391, 0.5527, 0.4277]], "relaxed_in": "r²SCAN", "starting_structure": "a calculated one from the Materials Project"}, "ground_state": {"method": "r²SCAN", "program": "dft", "energy_above_hull_meV_per_atom": 0, "magnetic_order": "none"}, "notes_on_the_results": {"notes": ["The longitudinal e is largest in size along (x, y, z) = (0.35, 0.85, 0.40), at −0.04 C/m². Of that, +0.05 comes from the electrons with the atoms held, and −0.09 from the atoms' shifts, to which the vibration at 445 cm⁻¹ (52% Si and 46% P, by kinetic energy) gives −0.06.", "A plate's most nearly longitudinal thickness vibration has a coupling k² of under 0.1%, however the plate is cut. A shear thickness vibration's k² is under 0.1% in any cut.", "In a film that its substrate holds in the plane, the transverse coefficient e₃₁,f, which is the charge on its faces for a stretch in the plane, is up to 0.08 C/m² in size, with the film's normal along (x, y, z) = (0.31, 0.60, 0.74). With that normal, e₃₁,f is +0.08 C/m² for a stretch along (x, y, z) = (−0.66, 0.69, −0.29), against 0.00 for one across that. Of the +0.08, +0.21 comes from the electrons with the atoms held, and −0.13 from the atoms' shifts. The harvesting figure e₃₁,f²/ε is under 0.1 GPa.", "In size, the largest longitudinal d is 0.3 pC/N, along (x, y, z) = (0.51, 0.66, 0.55). The largest voltage coefficient g of a plate with electrodes on its faces, which is d over the free crystal's permittivity, both along its normal, is 1.7 mV m/N, along (x, y, z) = (0.52, 0.66, 0.55). The largest shear coefficient of any cut is 0.9 pC/N in size, with the field along (x, y, z) = (0.69, 0.00, 0.72), and the shear in a plane that contains the field. The hydrostatic coefficient, which is the polarisation that an equal pressure on all sides gives, is 0.1 pC/N in size. For a field along the polar axis, in whichever sense gives the larger result, the least of the three principal strain coefficients is −0.2 pC/N. That is no further from zero than its error of 0.8 pC/N, so its sign isn't settled.", "No total e here reaches 0.1 C/m², and two programs' values can differ by 0.02 C/m², so e and the figures that follow from it are rough."]}, "run_times": {"this_property": ["r²SCAN DFPT Γ-point phonons, permittivity and Born charges with their ground state (28 atoms, 40 k-points, 168-point k-mesh for the density and further k-points of its own for the field's response): 3.7 min on 16 vCPUs (AMD EPYC).", "r²SCAN single point with Berry-phase polarisation, 9 runs (28 atoms, 108 k-points): 12 to 57 s each on 16 vCPUs, summing to 4.3 min.", "Together these used 2.1 vCPU-hours."]}}